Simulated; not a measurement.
{"title": "F₂ breaking the Ge–Ge back bond of (*Ge)(*GeH)GeF₂, on Ge(110), with one H on each top Ge atom (after 1 HF)", "sort": "cleavage of a back bond", "process": "chemical etching, by neutral molecules or atoms in a vacuum, with no ions, light or solvent", "equation": "(*Ge)(*GeH)GeF₂ + F₂(g) → (*GeH)GeF₃ + *GeF", "notation": "A star marks an atom that is bound to the rest of the solid, a dot a dangling bond, and (g) one molecule or atom in the gas.", "surface": "Ge(110), with one H on each top Ge atom. On the reacting Ge atom, F took the place of H. The surface had already been through (*Ge)(*GeH)₂GeF + HF(g) → (*Ge)(*GeH)GeF₂ + *GeH₂. Each earlier step gave the lowest such product that a search found, whatever its barrier.", "molecules": ["F₂, fluorine"], "series": [{"series": "A molecule breaks one of a surface atom's bonds (the proton's relay: none; the surface: Ge(110), with one H on each top Ge atom; the site: 1; the bond: to *Ge (a back bond); the atom's end groups: F₂; the atom's bonds to the solid: 2; the earlier steps: 1 × HF)", "what_changes": "the etchant", "here": "F₂"}, {"series": "A molecule breaks one of a surface atom's bonds (the etchant: F₂; the proton's relay: none; the surface: Ge(110), with one H on each top Ge atom; the site: 1; the atom's end groups: F₂; the atom's bonds to the solid: 2; the earlier steps: 1 × HF; the kind of bond: one to the solid)", "what_changes": "the bond", "here": "to *Ge (a back bond)"}, {"series": "A molecule breaks one of a surface atom's bonds (the etchant: F₂; the proton's relay: none; the atom's end groups: F₂; the atom's bonds to the solid: 2; the earlier steps: 1 × HF; the kind of bond: one to the solid)", "what_changes": "the surface and its site, and where an atom has unlike bonds the one that breaks", "here": "Ge(110), with one H on each top Ge atom; site 1; (*Ge)(*GeH)GeF₂; bond to *Ge (a back bond)"}, {"series": "A molecule breaks one of a surface atom's bonds (the etchant: F₂; the proton's relay: none; the surface: Ge(110), with one H on each top Ge atom; the site: 1; the atom's end groups at first: F; the kind of bond: one to the solid; the earlier steps' gas: HF)", "what_changes": "the number of earlier steps on that atom, and where an atom has unlike bonds the one that breaks", "here": "1, (*Ge)(*GeH)GeF₂, bond to *Ge (a back bond)"}, {"series": "A molecule breaks one of a surface atom's bonds (the etchant: X₂; the proton's relay: none; the surface: Ge(110), with one H on each top Ge atom; the site: 1; the bond: to *Ge (a back bond); the atom's end groups: X₂; the atom's bonds to the solid: 2; the earlier steps: 1 × HX)", "what_changes": "the halogen X", "here": "F"}], "method": {"slab": "The slab was cut from the bulk crystal, with 5 atomic layers and an H-capped back. The lowest layer and its H are held. For this record DFT relaxed all but the 24 held atoms of the slab's 86 (Ge₆₀H₂₄F₂), in a periodic cell of 12.00 by 11.31 Å at 90° (1.36 nm²) that is 25 Å high. The cell's sides and the held atoms' places were set beforehand, with our DFT code, another plane-wave PAW code.", "dft": "Plane-wave PAW DFT in VASP 6.6.1, with a cutoff of 500 eV, a 2×2 mesh of k-points shifted from Γ by 0.5 and 0.5 of a step, Gaussian smearing of 0.01 eV and a dipole correction. Each gas is one molecule in a box, at the same cutoff. The PAW datasets are VASP's F_GW_new, Ge_GW, Ge_d and H_GW, whose projectors are applied in real space on slabs. Of an element's two, the one with the d shell as valence is for its atoms in the bonds that the search named, those that leave, those bound to N, O or F before the step, and a gas's. Structures were converged on r²SCAN+rVV10's own forces, to 0.03 eV/Å unless a doubt says otherwise, by our optimiser, in which a learned potential only chooses the next point. Each energy is then a single point from a fresh start, with its total moment held at a whole number. Where a closed shell on a slab had orbitals that polarise easily, or a narrow gap, a start with opposed moments was tried too, and a triplet if that won, if the gap was narrow or, in r²SCAN+rVV10, if one atom had filled and empty levels close together. A molecule with a small gap was tried at other total moments. Other methods began from r²SCAN+rVV10's moments, and on a slab kept an open shell's total. The lowest state is given, and that search can miss a lower one. The values in HSE06-D3(BJ), rev-vdW-DF2 and RPBE are such single points on r²SCAN+rVV10's structures, and not those methods' own minima or saddles. RPBE has no dispersion term, so can put a state that dispersion binds, as it does a large adsorbed molecule, far too high. Short launches in RPBE start each run, seed its spins, and print the charges of r²SCAN+rVV10's orbitals, which they then hold still. Their energies and forces, of which VASP can warn, aren't used. HSE06's exact exchange is on VASP's coarser grid (PRECFOCK = Fast), which by an estimate puts about 1% of such cases off by 0.02 to 0.05 eV, or over 10% of a small value.", "search": "Paths were searched with the potential PET-MAD (PET-MAD-S 1.6, learned from r²SCAN without spin), with D3(BJ) added. From 1 choice of reacting atoms it relaxed 80 poses with the bonds half made, tried to climb from 16 of them to saddles, and drove the bonds from 26 other starts, and found 0 paths. A path, or another reaction altogether, may exist. Beside those counts, a second search from 39 new starts, with another learned potential, offered DFT no further path. Paths that begin after some other reaction were refused. That was so for 7 of the first search's tries, so another reaction may come first. Products with no other broken bond were also sought from every side of the bond. A further try sought open lines along which to lead the etchant to the bond, but none looked promising in PET-MAD, so DFT followed none.", "zero_point_terms": "They are harmonic, from the vibrations of 11 atoms at and around the reacting bonds, with all the others held. DFT's are from central differences of 0.03 Å, which soften the turning of an X–H, so that a free H₂'s or HF's reads up to about 200i cm⁻¹. "}, "known_errors": ["Where 17 saddles from the same search were set against experiments, mostly for small molecules on silicon and metals, r²SCAN+rVV10's energy from the gas was off by 0.38 eV on average (70% of their mean size), and too low in 16. Against seven measured activation energies of eliminations from silanes, halodisilanes and germanes in the gas, r²SCAN+rVV10 with zero-point terms was off by 0.18 eV on average (8%), and missed our mark on the changes between like reactions (0.28 eV off, or about 100% of their mean size). On those molecules ωB97M-V (7%) and CCSD(T) (5%) met our marks. The highest step of one atom's removal didn't predict the measured activation energies of eight whole etches of Si and SiO₂, and missed our mark. Three of those, all by halogens or their atoms, had a stage for which no path to a stable product was found, and the other five were off by 0.8 eV on average (about 80%). These checks, and any counts of repeated searches, are from calculations in our DFT code, another code. The quickest 26 of 28 steps that were searched afresh in both codes had the same sort of outcome, though in one a search found only a part of the path. Their r²SCAN+rVV10 barriers and other energies differed by a mean 0.018 eV (under 2%), and by at most 0.05 eV but for two reaction energies (0.13 and 0.28 eV), whose searches probably found different products. The other 2 weren't compared.", "In a random 44 steps with a whole barrier, a harder search from another seed moved that by a mean 0.04 eV (3%), and lowered no highest saddle by over 0.05 eV, but in two it found only a barrier 0.3 or 0.5 eV (5 or 48%) higher. Of eight with a partial or stray path, it lowered one by 1.05 eV (75% of those barriers' mean). Of 11 with no barrier, it gave a saddle in one. ", "Energies are electronic ones, extrapolated to no smearing, with no zero-point, thermal or entropy terms and no spin–orbit coupling. They hold for this slab and coverage, and the slab's size wasn't varied for this case.", "A surface that earlier steps prepared may not be in its lowest form. ", "An earlier step can leave the site far uphill, by up to 4 eV on diamond and SiC and about 1 eV on H-ended (110) faces of Si and Ge. The next step can relieve that strain, which may then be half or more of its reaction energy."], "doubts": ["In this step both of the molecule's halves form new bonds. A step in which one atom is taken and the rest escapes as a radical wasn't searched, and may be easier."], "reacting_bonds": {"mechanism_searched": "The reacting Ge atom gains F, and the Ge atom from which it parts gains F.", "where_the_product's_search_began": "directly", "bonds_to_form": ["Ge49–F87", "Ge45–F88"], "bonds_to_break": ["F87–F88", "Ge49–Ge45"]}, "outcome": "No path for this step was found, so the barrier is unknown. The search ended thus: “The search with the potential found no path.” The product is the lowest that a separate search with the potential found, relaxed by DFT.", "values": [{"quantity": "barrier", "definition": "No path was found.", "eV": null}, {"quantity": "reaction energy", "definition": "The energy of the surface after the step less that of the reactants apart. It's negative where the step releases energy. In the surface after the step F88 lies 2.8 Å under Ge49, where it may not get directly from the gas.", "eV": {"r²SCAN+rVV10": -6.58, "HSE06-D3(BJ)": -6.41, "rev-vdW-DF2": -6.29, "RPBE": -6.26}, "agreement": "The slab's 3 methods with dispersion agree on the sign, and span 0.29 eV, or 4% of r²SCAN+rVV10's value. RPBE, without dispersion, has the same sign as r²SCAN+rVV10.", "zero_point_term_to_add_eV": {"r²SCAN+rVV10": 0.06}}], "states": {"about": "All of these are r²SCAN+rVV10's, unless a key names another method. An atom's number is its place in the cell, and a bonded neighbour is any atom within about 1.3 times the sum of the covalent radii, which at a saddle can be a mere contact. Energies count from the surface before the step, with any arriving gas far away. Stiff vibrations are the harmonic ones above 1300 cm⁻¹, of the atoms around the reacting bonds alone. A slab's gap and edges are those of the whole thin slab at its k-points, surface states and underside included, so they aren't the material's own. Those points omit Γ, so they can overstate even the slab's gap, and serve only to compare states. Where a molecule has no bound empty level, its LUMO is a state of its box. The dipole is the whole cell's, and is positive where its positive end is on top. Bader's charges are left out where their basins were doubtful, and on a slab with covalent bonds between like atoms, where their signs can mislead. Hirshfeld's are on another scale, and are usually several times smaller. ", "in_order": [{"state": "the surface before the step", "is": "a minimum", "lengths_Å": {"Ge49–Ge45": 2.44}, "stiff_vibrations_per_cm": [2085], "bonded_neighbours_Å": {"Ge45": "Ge37 2.44, Ge49 2.44, Ge28 2.45, Ge39 2.46", "Ge49": "F85 1.76, F84 1.77, Ge45 2.44, Ge57 2.46"}, "hirshfeld_charges_e": {"Ge45": -0.01, "Ge49": 0.33}, "gap_eV": {"r²SCAN+rVV10": 2.05, "HSE06-D3(BJ)": 2.4}, "band_edges_from_the_vacuum_eV": {"r²SCAN+rVV10": {"highest_filled": -5.24, "lowest_empty": -3.19}, "HSE06-D3(BJ)": {"highest_filled": -5.42, "lowest_empty": -3.01}}, "dipole_e_Å": -0.22}, {"state": "the arriving gas", "is": "a molecule of F₂", "lengths_Å": {"F87–F88": 1.4}, "bonded_neighbours_Å": {"F87": "F88 1.40", "F88": "F87 1.40"}, "hirshfeld_charges_e": {"F87": 0.0, "F88": 0.0}, "homo_lumo_gap_eV": {"r²SCAN+rVV10": 4.66, "HSE06-D3(BJ)": 7.13}}, {"state": "the surface after the step", "is": "a minimum", "energy_eV": -6.58, "lengths_Å": {"Ge49–F87": 1.73, "Ge45–F88": 1.79, "F87–F88": 2.87, "Ge49–Ge45": 4.94}, "stiff_vibrations_per_cm": [2060], "bonded_neighbours_Å": {"Ge45": "F88 1.79, Ge39 2.43, Ge28 2.43, Ge37 2.45", "Ge49": "F87 1.73, F85 1.73, F84 1.74, Ge57 2.43", "F87": "Ge49 1.73", "F88": "Ge45 1.79"}, "hirshfeld_charges_e": {"Ge45": 0.17, "Ge49": 0.5, "F87": -0.23, "F88": -0.21}, "gap_eV": {"r²SCAN+rVV10": 2.09, "HSE06-D3(BJ)": 2.45}, "band_edges_from_the_vacuum_eV": {"r²SCAN+rVV10": {"highest_filled": -5.92, "lowest_empty": -3.83}, "HSE06-D3(BJ)": {"highest_filled": -6.1, "lowest_empty": -3.65}}, "dipole_e_Å": -0.71}]}, "structures": {"about": "Positions in Å of the reacting groups and the atoms that hold them, with the vacuum along +z. The minima and saddles are r²SCAN+rVV10's. The slab is periodic in its plane, so two bonded atoms may be printed a cell apart.", "the surface before the step": "Ge28 6.00 1.41 11.25; Ge37 3.98 -1.45 13.25; Ge39 8.03 -1.49 13.28; Ge45 6.00 -0.10 13.19; Ge49 6.43 1.02 15.31; Ge57 8.04 2.88 15.27; F84 7.51 -0.11 16.16; F85 5.09 0.76 16.43", "the surface after the step": "Ge28 5.99 1.43 11.19; Ge37 4.00 -1.43 13.27; Ge39 8.06 -1.49 13.21; Ge45 6.06 -0.12 13.07; Ge49 6.95 2.37 17.25; Ge57 8.34 3.08 15.40; F84 8.14 2.13 18.49; F85 5.88 3.53 17.98; F87 6.07 0.88 17.34; F88 6.28 0.96 14.48"}, "run_times": ["r²SCAN+rVV10 relaxation in VASP, with the learned potential PET-MAD choosing the steps (84 atoms): 532 s on 16 vCPUs (AMD EPYC).", "r²SCAN+rVV10 single point in VASP, after a rough start in RPBE, 14 runs (84 to 88 atoms): 218 to 5,387 s each on 32 vCPUs (AMD EPYC, Intel Xeon).", "search for the lowest product with the learned potential PET-MAD and D3(BJ), 2 runs (86 to 88 atoms): 179 to 189 s each on 16 vCPUs (Intel Xeon).", "r²SCAN+rVV10 relaxation in VASP, with the learned potential PET-MAD choosing the steps, 10 runs (84 to 88 atoms): 403 to 2,167 s each on 32 vCPUs (AMD EPYC, Intel Xeon).", "r²SCAN+rVV10 relaxation of a molecule in VASP, with the learned potential PET-MAD choosing the steps, 2 runs (2 atoms): 112 to 123 s each on 8 vCPUs (AMD EPYC).", "r²SCAN+rVV10 single point of a molecule in VASP, after a rough start in RPBE, 2 runs (2 atoms): 94 to 95 s each on 8 vCPUs (AMD EPYC).", "relaxations with the learned potential PET-MAD and D3(BJ) (86 atoms): 174 s on 8 vCPUs (AMD EPYC).", "search for the step's paths with the learned potential PET-MAD and D3(BJ), 2 runs (88 atoms): 1,013 to 3,456 s each on 16 vCPUs (AMD EPYC, Intel Xeon).", "starts for a second search with the learned potential PET-MAD and D3(BJ), 2 runs (88 atoms): 208 to 451 s each on 8 vCPUs (AMD EPYC).", "searches for saddles and their ends with a learned potential, and not DFT, 2 runs (88 atoms): 43 to 45 s each on one shared H100.", "rev-vdW-DF2 single point of a molecule in VASP, after a rough start in RPBE (2 atoms): 82 s on 8 vCPUs (AMD EPYC).", "RPBE single point of a molecule in VASP, after a rough start in RPBE (2 atoms): 48 s on 8 vCPUs (AMD EPYC).", "HSE06-D3(BJ) single point of a molecule in VASP, after a rough start in RPBE (2 atoms): 30 s on 8 vCPUs (AMD EPYC).", "rev-vdW-DF2 single point in VASP, after a rough start in RPBE, 6 runs (86 to 88 atoms): 311 to 3,297 s each on 16 vCPUs (AMD EPYC).", "RPBE single point in VASP, after a rough start in RPBE, 6 runs (86 to 88 atoms): 242 to 2,146 s each on 16 vCPUs (AMD EPYC, Intel Xeon).", "HSE06-D3(BJ) single point in VASP, after a rough start in RPBE, 6 runs (86 to 88 atoms): 1,293 to 1,956 s each on 32 vCPUs (AMD EPYC, Intel Xeon).", "r²SCAN+rVV10 force constants by finite differences in VASP, 6 runs (86 to 88 atoms): 4,111 to 10,044 s each on 32 vCPUs (AMD EPYC, Intel Xeon).", "r²SCAN+rVV10 force constants by finite differences in VASP (2 atoms): 323 s on 8 vCPUs (AMD EPYC).", "r²SCAN+rVV10 search for saddles and their ends in VASP, with the learned potential PET-MAD choosing the steps (88 atoms): 27,740 s on 32 vCPUs (Intel Xeon).", "search for open lines to the bond with the learned potential PET-MAD and D3(BJ) (88 atoms): 504 s on 16 vCPUs (AMD EPYC).", "search for an intact product with the learned potential PET-MAD and D3(BJ) (88 atoms): 472 s on 16 vCPUs (AMD EPYC)."]}